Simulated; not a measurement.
{"formula": "RhPd3Ge4", "space_group": "Pm", "property": "optical response and colour of a metal", "method": {"name": "r²SCAN", "program": "dft", "known_error": "In our tests on 21 metals, its reflectance near 633 nm missed the measured one by 4 percentage points in the median, but by 19 to 28 in copper, TiN and AuAl₂, and in an earlier test by 38 in VN."}, "notes": ["The spectrum is that of independent particles, without local fields or spin–orbit coupling. The free electrons' damping isn't calculated, but taken as 0.1 eV. The transitions between bands are smeared by 0.1 eV, and their lifetimes, which would smooth peaks and dips, are left out.", "A reflectance is a flat surface's at normal incidence, and the colour is that of its mirror reflection in daylight. They and ε are means over polarisations. The film is free-standing and has that mean ε, and the sunlight is AM1.5G. The sphere is far smaller than the wavelength, and a value for a range is a mean over photon energy.", "The lowest plasmon is taken as the first energy at which ε₁ rises through zero with an ε₂ under 2, or under 5 if that zero is sharp. The strongest peak of energy loss can lie far higher. Over 8 eV ε₁ often grazes zero, so the plasmon can be many eV wide, and another zero could have counted. Its energy hasn't been tested against measurement."], "values": {"unscreened_plasma_energy_of_free_electrons_eV": 4.32, "least_unscreened_plasma_energy_over_polarisations_eV": 3.2, "polarisation_of_plasmon_and_onset": "in the direction in which the crystal conducts best", "lowest_plasmon_eV": 18.3, "interband_onset_eV": null, "reflectance_percent": {"450 nm": 52, "550 nm": 52, "633 nm": 51, "650 nm": 51}, "permittivity_at_633_nm": {"ε1": 5.3, "ε2": 21}, "interband_ε2": {"0.5 eV": 48, "0.75 eV": 21, "1 eV": 21, "1.25 eV": 24, "1.5 eV": 22, "2 eV": 21, "3 eV": 16, "5 eV": 11}, "colour_CIELAB": {"L*": 77, "a*": -1, "b*": 0, "C*": 1}, "sunlight_absorbed_by_an_opaque_piece_percent": 45, "daylight_through_a_10_nm_film_percent": 21, "width_of_hyperbolic_range_eV": 0.0, "absorption_of_a_small_sphere_in_water_um2_per_um3": {"400 to 700 nm": 13, "700 to 1350 nm": 5.5}, "mean_interband_ε2_from_800_to_2500_nm": 24}, "structure": {"cell": {"a": 5.731, "b": 3.508, "c": 6.298, "beta": 90.19}, "sites": [["Rh", "1a", 0, 0, 0], ["Pd", "1a", 0.4977, 0, 0.1189], ["Pd", "1b", 0.0043, 0.5, 0.6148], ["Pd", "1b", 0.502, 0.5, 0.503], ["Ge", "1a", 0.3129, 0, 0.7374], ["Ge", "1a", 0.8202, 0, 0.3793], ["Ge", "1b", 0.1812, 0.5, 0.2275], ["Ge", "1b", 0.6992, 0.5, 0.8909]], "relaxed_in": "r²SCAN", "starting_structure": "a calculated one from the Open Quantum Materials Database"}, "ground_state": {"method": "r²SCAN", "program": "dft", "energy_above_hull_meV_per_atom": 0, "magnetic_order": "none"}, "notes_on_the_results": {"notes": ["The free electrons' plasma energy is 4.32 eV (5.0 along b, 4.6 nearly perpendicular to the bc plane and 3.2 at 3° from c). The plasmon is given for light polarised in the direction in which the crystal conducts best. That polarisation's ε₁ first rises through zero at 1.07 eV, but with an ε₂ of 28 that is too damped to count as a plasmon. The lowest zero that is sharp, or has little loss, is the plasmon at 18.30 eV.", "For light polarised in the direction in which the crystal conducts best, the ε₂ of the transitions between bands is already over 1 at 0.3 eV, the lowest energy that is looked at, so no onset is given. A clear window, in which it stays under 1 just above the plasmon, is looked for only where the plasmon lies under 5 eV.", "At 633 nm, depending on the polarisation, the reflectance runs from 47 to 55%, a contrast of 8 points.", "The absorption of a small sphere of it in water has no strong, clear peak between 0.5 and 5 eV, but rises to 48 μm² per μm³ by 5 eV. The sphere's plasmon needs ε₁ near −3.5 and a small ε₂.", "From 2.17 eV to 4.77 eV, ε₁ is negative for one polarisation and positive for another, and that is the widest of several such stretches. But to count as hyperbolic it has to be larger in size than ε₂ in both, and no such range is 0.05 eV wide. Within that stretch it comes nearest at 3.64 eV, where ε is −2.6 + 11i along b and 2.5 + 11i at 12° from c."]}, "run_times": {"this_property": ["r²SCAN single point with independent-particle optics (8 atoms, 450 k-points, 59 empty bands, k·p interpolation between the k-points): 96 min on 4 vCPUs (AMD EPYC)."]}}